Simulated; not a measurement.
{"material": "VH₂ on β-Ga₂O₃(010)", "family": "contacts to zinc oxide and gallium oxide", "design": {"semiconductor": "beta-Ga2O3", "face": "(010)", "contact": "VH2"}, "name": "VH₂ on β-Ga₂O₃(010)", "semiconductor": "beta-Ga2O3", "semiconductor_face": "(010)", "contact": "VH2", "contact_structure": "relaxed from COD 1538936", "contact_space_group": "Fm-3m", "spin": "none, so any magnetic order is left out", "terminating_element": null, "segregated_element": null, "method": "Periodic cells of alternating semiconductor and contact, each with two interfaces and its own orientation of the contact, which takes the strain. The learned potential PET-MAD chose each cell's endings and arrangement. The DFT code then relaxed all but the semiconductor's middle in r²SCAN (PAW, 480 eV). A barrier joins r²SCAN's Fermi level to the bulk's HSE06 band edges through the electrostatic potential in that middle. It and the interface energy are means of the cell's two interfaces. The interface energy is against the bulk semiconductor and the strained contact, whose strain energy is the learned potential's, at the chemical potentials given, which are in the middle of any range that is left free, and against the pure element for any added atoms. That with no reservoir has each cell at the potentials that favour it least, of those that the two crystals allow. A relaxation has settled once its forces are under 0.12 eV/Å and the next step promises under 0.03 eV, or once they are under 0.35 eV/Å and two steps have gained under 0.03 eV.", "check_against_measurements": {"summary": "This method failed its comparison with measurements on such contacts. Against published electron barriers of 28 contacts on ZnO and β-Ga₂O₃, it was 0.57 eV off (root mean square), and 0.28 eV too low on average. The difference between two contacts was 0.75 eV off, which is worse than the 0.25 eV of predicting none, as it makes barriers vary with the metal far more than measured ones do. Compounds and interface energies are unchecked. That comparison came before the search was made to favour stoichiometric faces, and a rerun of most of its cases was still worse than predicting none. The calculated gaps of ZnO and β-Ga₂O₃ are only 2.50 and 4.19 eV, against a measured 3.35 (as quoted in Allen's thesis, University of Canterbury, 2008) and 4.88 (as quoted by Mock et al., Physical Review B 96, 245205, 2017), so hole barriers are probably too low. So these values are this method's, and aren't known to be a real contact's.", "properties": {}}, "notes": ["every interface is clean and at 0 K; the search lets the outer 3 to 4 Å of each crystal mix, which for a reactive metal can take up most or all of the contact, as that may be only 11 Å thick", "the search is short and can miss the lowest arrangement, and the barriers have no image lowering or band bending", "the k-mesh is shifted to leave out the zone's centre, so states at a band's very edge aren't sampled; a negative barrier means that the Fermi level lies in the band, and its size is rough", "in choosing the cells, any more or less O than a stoichiometric face has was priced at whichever end of the semiconductor's range of chemical potentials favours it least"], "caution": "Some of these results are doubtful; see the notes after them.", "electron_barrier_eV": 0.24, "hole_barrier_eV": 3.94, "hse06_band_gap_eV": 4.19, "interface_energy_J_per_m2": 1.52, "interface_energy_with_no_reservoir_J_per_m2": 1.76, "values_are": "means over the cells", "cells_without_a_result": 0, "barrier_standard_error_eV": 0.2, "barrier_standard_error_is": "from the difference between a cell's two interfaces", "chemical_potentials_against_the_elements_eV": {"Ga": -2.61, "O": -1.74, "V": -0.35, "H": -0.18}, "cells": [{"contact_face": "(110)", "contact_strains_percent": [-1.9, -5.3], "area_angstrom2": 69.1, "formula": "H104Ga59O89V55", "electron_barrier_eV": 0.36, "hole_barrier_eV": 3.83, "interface_energy_J_per_m2": 1.32, "rough_electron_barriers_at_the_semiconductors_upper_and_lower_faces_from_the_field_in_its_middle_eV": [0.08, 0.63], "k_mesh": [6, 2, 1], "largest_force_eV_per_angstrom": 0.144, "relaxation_settled": true, "thickest_mixed_layer_angstrom": 0.0, "contact_atoms": 159, "contact_atoms_over_3.6_angstrom_from_the_semiconductors": 106, "structure_from_the_learned_potential": {"lattice_angstrom": [[5.808, 0.0, 0.0], [2.884, 11.902, 0.0], [0.135, 4.176, 37.039]], "species": ["V", "V", "H", "V", "H", "H", "V", "V", "H", "H", "H", "H", "V", "H", "H", "H", "H", "H", "H", "H", "H", "H", "H", "H", "H", "V", "H", "V", "V", "H", "V", "H", "H", "H", "V", "V", "H", "H", "V", "V", "H", "V", "V", "V", "V", "H", "H", "H", "H", "H", "Ga", "Ga", "O", "O", "O", "O", "O", "O", "Ga", "Ga", "O", "O", "Ga", "O", "O", "Ga", "Ga", "O", "Ga", "O", "O", "Ga", "O", "O", "O", "O", "Ga", "O", "Ga", "Ga", "Ga", "Ga", "Ga", "Ga", "O", "O", "O", "O", "O", "O", "Ga", "Ga", "Ga", "Ga", "O", "O", "O", "O", "O", "O", "Ga", "Ga", "Ga", "Ga", "O", "O", "O", "O", "O", "O", "Ga", "Ga", "Ga", "Ga", "O", "O", "O", "O", "O", "O", "Ga", "Ga", "Ga", "Ga", "O", "O", "O", "O", "O", "O", "Ga", "Ga", "Ga", "Ga", "O", "O", "O", "O", "O", "O", "Ga", "Ga", "Ga", "Ga", "O", "O", "O", "O", "O", "O", "Ga", "Ga", "Ga", "Ga", "O", "O", "O", "O", "O", "O", "Ga", "Ga", "Ga", "Ga", "O", "O", "O", "O", "O", "O", "Ga", "O", "Ga", "Ga", "O", "Ga", "O", "O", "O", "O", "Ga", "O", "O", "O", "Ga", "O", "Ga", "Ga", "O", "O", "Ga", "Ga", "Ga", "O", "O", "O", "O", "O", "V", "H", "H", "V", "H", "H", "H", "V", "H", "H", "H", "H", "V", "H", "H", "H", "V", "V", "V", "V", "V", "H", "V", "V", "V", "H", "V", "H", "H", "H", "H", "H", "H", "H", "H", "H", "H", "H", "H", "H", "H", "H", "H", "H", "H", "V", "H", "H", "H", "V", "V", "V", "V", "V", "H", "V", "V", "V", "V", "V", "V", "H", "H", "H", "H", "H", "H", "H", "H", "H", "H", "H", "H", "V", "V", "V", "V", "V", "V", "H", "H", "H", "H", "H", "H", "H", "H", "H", "H", "H", "H", "V", "V", "V", "V", "V", "V", "H", "H", "H", "H", "H", "H", "H", "H", "H", "H", "H", "H"], "cartesian_positions_angstrom": [[4.342, 11.645, -15.498], [7.256, 11.639, -15.491], [2.915, 0.745, -15.466], [7.26, 7.651, -15.389], [5.819, 0.751, -15.472], [5.816, 2.717, -15.439], [4.36, 3.731, -15.404], [4.358, 7.642, -15.385], [2.91, 2.709, -15.429], [2.899, 10.627, -15.44], [5.798, 10.625, -15.454], [2.906, 8.674, -15.397], [1.46, 3.733, -15.381], [5.808, 8.687, -15.408], [2.905, 6.632, -15.298], [5.813, 4.755, -15.297], [5.81, 6.61, -15.295], [2.91, 4.763, -15.288], [7.271, 10.655, -14.016], [1.461, 2.671, -13.965], [1.459, 0.701, -14.003], [4.336, 10.701, -13.979], [4.364, 0.668, -13.985], [4.364, 2.713, -13.94], [7.229, 8.679, -13.919], [2.928, 1.696, -13.948], [4.384, 8.674, -13.902], [5.795, 1.693, -13.967], [2.912, 9.65, -13.879], [4.36, 4.674, -13.85], [5.795, 9.707, -13.874], [1.457, 4.65, -13.808], [7.248, 6.707, -13.792], [4.37, 6.719, -13.786], [2.908, 5.716, -13.664], [5.81, 5.66, -13.577], [2.912, 8.59, -12.522], [5.757, 0.72, -12.503], [4.354, 11.665, -12.472], [7.223, 11.537, -12.476], [2.959, 0.737, -12.483], [6.949, 7.778, -12.411], [1.455, 3.536, -12.378], [4.4, 3.69, -12.376], [4.635, 7.779, -12.364], [2.969, 2.591, -12.396], [2.885, 4.654, -12.331], [2.913, 10.566, -12.34], [5.79, 2.584, -12.361], [5.754, 10.466, -12.278], [5.86, 5.29, -10.935], [2.895, 6.737, -10.813], [4.33, 0.046, -10.629], [4.342, 4.005, -10.617], [4.355, 11.746, -10.621], [4.399, 7.97, -10.568], [1.546, 4.102, -10.562], [7.186, 7.959, -10.531], [1.399, 1.791, -10.494], [7.339, 9.983, -10.449], [2.79, 2.083, -9.184], [5.811, 5.95, -9.191], [4.364, 1.094, -9.146], [5.93, 9.799, -9.137], [2.897, 5.986, -9.148], [2.962, 4.077, -9.114], [4.348, 10.762, -9.089], [5.984, 1.93, -9.092], [5.7, 7.827, -9.05], [2.74, 9.916, -9.043], [4.308, 0.051, -7.622], [5.792, 4.86, -7.676], [4.186, 3.974, -7.631], [4.403, 11.849, -7.61], [1.573, 3.882, -7.636], [7.108, 8.015, -7.601], [2.89, 7.046, -7.624], [4.49, 7.942, -7.582], [1.357, 1.889, -7.536], [7.334, 10.019, -7.514], [4.354, 10.828, -6.061], [4.341, 1.072, -6.073], [2.99, 4.083, -6.063], [5.711, 7.804, -6.044], [2.751, 9.939, -6.064], [5.946, 1.96, -6.077], [5.934, 9.836, -6.096], [2.761, 2.067, -6.108], [2.847, 6.01, -6.107], [5.84, 5.876, -6.127], [5.802, 4.873, -4.557], [2.89, 7.029, -4.557], [7.328, 10.013, -4.557], [1.364, 1.888, -4.557], [4.192, 3.996, -4.557], [4.5, 7.906, -4.557], [1.58, 3.888, -4.557], [7.111, 8.013, -4.557], [4.309, 0.045, -4.557], [4.382, 11.857, -4.557], [4.339, 10.824, -3.038], [4.352, 1.078, -3.038], [2.982, 4.062, -3.038], [5.709, 7.839, -3.038], [2.729, 9.947, -3.038], [5.962, 1.955, -3.038], [5.926, 9.839, -3.038], [2.766, 2.062, -3.038], [2.847, 5.996, -3.038], [5.844, 5.906, -3.038], [5.802, 4.873, -1.519], [2.89, 7.029, -1.519], [7.328, 10.013, -1.519], [1.364, 1.888, -1.519], [4.192, 3.996, -1.519], [4.5, 7.906, -1.519], [1.58, 3.888, -1.519], [7.111, 8.013, -1.519], [4.309, 0.045, -1.519], [4.382, 11.857, -1.519], [4.339, 10.824, 0.0], [4.352, 1.078, 0.0], [2.982, 4.062, 0.0], [5.709, 7.839, 0.0], [2.729, 9.947, 0.0], [5.962, 1.955, 0.0], [5.926, 9.839, 0.0], [2.766, 2.062, 0.0], [2.847, 5.996, 0.0], [5.844, 5.906, 0.0], [5.802, 4.873, 1.519], [2.89, 7.029, 1.519], [7.328, 10.013, 1.519], [1.364, 1.888, 1.519], [4.192, 3.996, 1.519], [4.5, 7.906, 1.519], [1.58, 3.888, 1.519], [7.111, 8.013, 1.519], [4.309, 0.045, 1.519], [4.382, 11.857, 1.519], [4.339, 10.824, 3.038], [4.352, 1.078, 3.038], [2.982, 4.062, 3.038], [5.709, 7.839, 3.038], [2.729, 9.947, 3.038], [5.962, 1.955, 3.038], [5.926, 9.839, 3.038], [2.766, 2.062, 3.038], [2.847, 5.996, 3.038], [5.844, 5.906, 3.038], [5.802, 4.873, 4.557], [2.89, 7.029, 4.557], [7.328, 10.013, 4.557], [1.364, 1.888, 4.557], [4.192, 3.996, 4.557], [4.5, 7.906, 4.557], [1.58, 3.888, 4.557], [7.111, 8.013, 4.557], [4.309, 0.045, 4.557], [4.382, 11.857, 4.557], [4.364, 10.857, 6.093], [4.345, 1.032, 6.112], [3.008, 4.042, 6.074], [5.711, 7.829, 6.014], [2.749, 9.983, 6.083], [5.956, 1.917, 6.11], [5.943, 9.868, 6.111], [2.768, 2.035, 6.14], [2.816, 5.97, 6.058], [5.844, 5.891, 6.109], [2.815, 7.07, 7.497], [4.4, 8.001, 7.472], [7.363, 10.026, 7.555], [1.352, 1.877, 7.583], [7.062, 8.066, 7.585], [5.83, 4.835, 7.632], [4.214, 3.971, 7.631], [1.606, 3.841, 7.66], [4.422, 11.833, 7.69], [4.307, 0.044, 7.712], [5.505, 7.792, 8.941], [2.961, 6.061, 8.997], [5.97, 5.996, 9.041], [2.762, 9.859, 9.097], [3.03, 4.154, 9.147], [5.999, 1.936, 9.168], [4.346, 10.793, 9.218], [4.387, 1.048, 9.278], [5.855, 9.657, 9.297], [2.876, 2.165, 9.333], [1.427, 1.902, 10.586], [2.682, 6.97, 10.552], [7.369, 9.768, 10.585], [1.541, 4.45, 10.609], [4.373, 4.377, 10.63], [4.621, 7.354, 10.652], [4.431, 11.849, 10.694], [7.286, 11.769, 10.701], [5.83, 5.537, 10.933], [3.035, 2.849, 12.395], [6.158, 6.752, 12.37], [1.528, 3.794, 12.422], [5.838, 2.839, 12.465], [6.001, 8.906, 12.431], [3.04, 0.983, 12.513], [4.434, 3.959, 12.486], [3.206, 8.885, 12.502], [5.833, 10.789, 12.496], [3.03, 10.797, 12.506], [5.848, 0.972, 12.528], [7.501, 7.953, 12.514], [2.947, 4.932, 12.546], [5.93, 4.875, 12.566], [3.081, 6.842, 12.571], [7.318, 11.795, 12.586], [4.656, 7.778, 12.564], [1.537, -0.008, 12.589], [3.039, 1.917, 14.013], [5.972, 5.905, 14.004], [1.583, 4.831, 14.012], [3.07, 9.87, 14.01], [5.902, 1.918, 14.029], [5.94, 9.881, 13.998], [4.472, 2.956, 14.04], [3.033, 5.864, 14.041], [1.569, 2.91, 14.044], [4.505, 4.865, 14.053], [7.421, 6.919, 14.044], [4.519, 8.828, 14.054], [4.474, 0.88, 14.088], [7.412, 8.878, 14.062], [4.494, 10.908, 14.081], [7.404, 10.879, 14.103], [4.502, 6.899, 14.095], [1.569, 0.92, 14.107], [3.049, 0.961, 15.561], [5.943, 4.934, 15.541], [3.043, 2.881, 15.552], [5.954, 8.91, 15.555], [5.941, 2.885, 15.557], [5.957, 6.87, 15.55], [3.055, 8.91, 15.561], [5.95, 0.957, 15.57], [1.587, 3.896, 15.542], [3.039, 4.914, 15.564], [3.053, 6.869, 15.559], [3.033, 10.824, 15.568], [7.406, 7.895, 15.549], [4.492, 3.908, 15.568], [4.499, 7.888, 15.587], [7.385, 11.84, 15.609], [4.482, 11.85, 15.601], [5.934, 10.819, 15.56], [3.041, 5.906, 17.062], [5.952, 5.906, 17.06], [5.944, 9.862, 17.085], [3.046, 1.924, 17.073], [3.039, 9.864, 17.086], [5.95, 1.921, 17.077], [7.4, 8.845, 17.079], [4.494, 8.851, 17.094], [1.597, 0.908, 17.105], [1.593, 4.879, 17.06], [4.5, 0.909, 17.108], [4.5, 4.888, 17.072], [1.594, 2.938, 17.066], [4.499, 2.936, 17.076], [4.499, 6.918, 17.093], [4.492, 10.871, 17.104], [7.401, 6.928, 17.077], [7.396, 10.869, 17.106], [4.495, 7.898, 18.605], [7.4, 7.9, 18.605], [7.391, 11.833, 18.614], [4.499, 3.914, 18.576], [4.486, 11.832, 18.614], [1.595, 3.912, 18.573], [3.038, 10.806, 18.628], [5.941, 10.808, 18.623], [3.049, 2.888, 18.587], [3.045, 6.876, 18.583], [5.953, 2.883, 18.594], [5.951, 6.876, 18.582], [3.048, 4.936, 18.581], [5.952, 4.934, 18.578], [5.949, 8.918, 18.623], [3.055, 0.949, 18.594], [3.044, 8.921, 18.628], [5.959, 0.951, 18.6], [5.946, 9.868, 20.171], [3.04, 9.872, 20.18], [5.957, 1.903, 20.12], [5.951, 5.919, 20.092], [3.052, 1.908, 20.102], [3.046, 5.924, 20.099], [1.604, 0.889, 20.135], [4.507, 0.892, 20.132], [4.5, 4.903, 20.064], [4.494, 8.857, 20.132], [1.597, 4.904, 20.06], [7.4, 8.853, 20.14], [4.5, 6.93, 20.12], [7.402, 6.937, 20.128], [7.397, 10.878, 20.143], [4.505, 2.92, 20.069], [4.492, 10.875, 20.144], [1.601, 2.92, 20.066]]}, "structure_relaxed_in_r2scan": {"lattice_angstrom": [[5.808, 0.0, 0.0], [2.884, 11.902, 0.0], [0.14, 4.241, 37.085]], "species": ["V", "V", "H", "V", "H", "H", "V", "V", "H", "H", "H", "H", "V", "H", "H", "H", "H", "H", "H", "H", "H", "H", "H", "H", "H", "V", "H", "V", "V", "H", "V", "H", "H", "H", "V", "V", "H", "H", "V", "V", "H", "V", "V", "V", "V", "H", "H", "H", "H", "H", "Ga", "Ga", "O", "O", "O", "O", "O", "O", "Ga", "Ga", "O", "O", "Ga", "O", "O", "Ga", "Ga", "O", "Ga", "O", "O", "Ga", "O", "O", "O", "O", "Ga", "O", "Ga", "Ga", "Ga", "Ga", "Ga", "Ga", "O", "O", "O", "O", "O", "O", "Ga", "Ga", "Ga", "Ga", "O", "O", "O", "O", "O", "O", "Ga", "Ga", "Ga", "Ga", "O", "O", "O", "O", "O", "O", "Ga", "Ga", "Ga", "Ga", "O", "O", "O", "O", "O", "O", "Ga", "Ga", "Ga", "Ga", "O", "O", "O", "O", "O", "O", "Ga", "Ga", "Ga", "Ga", "O", "O", "O", "O", "O", "O", "Ga", "Ga", "Ga", "Ga", "O", "O", "O", "O", "O", "O", "Ga", "Ga", "Ga", "Ga", "O", "O", "O", "O", "O", "O", "Ga", "Ga", "Ga", "Ga", "O", "O", "O", "O", "O", "O", "Ga", "O", "Ga", "Ga", "O", "Ga", "O", "O", "O", "O", "Ga", "O", "O", "O", "Ga", "O", "Ga", "Ga", "O", "O", "Ga", "Ga", "Ga", "O", "O", "O", "O", "O", "V", "H", "H", "V", "H", "H", "H", "V", "H", "H", "H", "H", "V", "H", "H", "H", "V", "V", "V", "V", "V", "H", "V", "V", "V", "H", "V", "H", "H", "H", "H", "H", "H", "H", "H", "H", "H", "H", "H", "H", "H", "H", "H", "H", "H", "V", "H", "H", "H", "V", "V", "V", "V", "V", "H", "V", "V", "V", "V", "V", "V", "H", "H", "H", "H", "H", "H", "H", "H", "H", "H", "H", "H", "V", "V", "V", "V", "V", "V", "H", "H", "H", "H", "H", "H", "H", "H", "H", "H", "H", "H", "V", "V", "V", "V", "V", "V", "H", "H", "H", "H", "H", "H", "H", "H", "H", "H", "H", "H"], "cartesian_positions_angstrom": [[4.328, 11.554, -15.5], [7.236, 11.552, -15.487], [2.893, 0.678, -15.437], [7.233, 7.567, -15.434], [5.801, 0.68, -15.433], [5.8, 2.614, -15.409], [4.347, 3.636, -15.397], [4.327, 7.554, -15.418], [2.899, 2.614, -15.404], [2.874, 10.53, -15.457], [5.784, 10.531, -15.46], [2.88, 8.594, -15.429], [1.449, 3.64, -15.399], [5.777, 8.601, -15.436], [2.878, 6.547, -15.326], [5.804, 4.667, -15.311], [5.779, 6.522, -15.32], [2.894, 4.678, -15.308], [7.242, 10.55, -13.995], [1.438, 2.595, -13.934], [1.435, 0.586, -13.953], [4.309, 10.546, -14.03], [4.342, 0.609, -13.957], [4.345, 2.628, -13.882], [7.196, 8.556, -13.927], [2.888, 1.613, -13.883], [4.344, 8.579, -13.941], [5.788, 1.612, -13.891], [2.872, 9.551, -13.882], [4.326, 4.59, -13.841], [5.776, 9.584, -13.883], [1.444, 4.585, -13.816], [7.232, 6.582, -13.887], [4.349, 6.639, -13.785], [2.901, 5.636, -13.699], [5.78, 5.568, -13.628], [2.799, 8.413, -12.574], [5.792, 0.561, -12.465], [4.302, 11.416, -12.507], [7.235, 11.464, -12.473], [2.877, 0.536, -12.488], [6.887, 7.571, -12.488], [1.494, 3.462, -12.398], [4.402, 3.623, -12.359], [4.574, 7.75, -12.386], [2.935, 2.448, -12.186], [2.897, 4.583, -12.316], [2.771, 10.328, -12.105], [5.848, 2.496, -12.137], [5.826, 10.281, -12.195], [5.895, 5.236, -10.922], [2.831, 6.717, -10.806], [4.296, 0.018, -10.599], [4.376, 3.962, -10.559], [4.342, 11.841, -10.65], [4.364, 7.946, -10.578], [1.558, 4.068, -10.484], [7.134, 8.054, -10.596], [1.373, 1.88, -10.497], [7.369, 9.985, -10.43], [2.774, 2.08, -9.108], [5.822, 5.976, -9.188], [4.35, 1.089, -9.14], [5.921, 9.834, -9.095], [2.887, 5.997, -9.123], [2.996, 4.081, -9.138], [4.356, 10.845, -9.122], [5.966, 1.929, -9.053], [5.673, 7.858, -9.108], [2.773, 9.936, -9.011], [4.306, 0.049, -7.602], [5.806, 4.89, -7.687], [4.196, 4.006, -7.614], [4.405, 11.868, -7.593], [1.58, 3.901, -7.586], [7.109, 8.026, -7.588], [2.891, 7.056, -7.624], [4.498, 7.934, -7.579], [1.364, 1.91, -7.545], [7.332, 10.021, -7.523], [4.352, 10.83, -6.078], [4.346, 1.079, -6.08], [2.988, 4.09, -6.09], [5.712, 7.812, -6.074], [2.747, 9.949, -6.048], [5.955, 1.954, -6.056], [5.935, 9.842, -6.064], [2.766, 2.072, -6.074], [2.85, 6.018, -6.093], [5.84, 5.886, -6.108], [5.802, 4.873, -4.557], [2.89, 7.029, -4.557], [7.328, 10.013, -4.557], [1.364, 1.888, -4.557], [4.192, 3.996, -4.557], [4.5, 7.906, -4.557], [1.58, 3.888, -4.557], [7.111, 8.013, -4.557], [4.309, 0.045, -4.557], [4.382, 11.857, -4.557], [4.339, 10.824, -3.038], [4.352, 1.078, -3.038], [2.982, 4.062, -3.038], [5.709, 7.839, -3.038], [2.729, 9.947, -3.038], [5.962, 1.955, -3.038], [5.926, 9.839, -3.038], [2.766, 2.062, -3.038], [2.847, 5.996, -3.038], [5.844, 5.906, -3.038], [5.802, 4.873, -1.519], [2.89, 7.029, -1.519], [7.328, 10.013, -1.519], [1.364, 1.888, -1.519], [4.192, 3.996, -1.519], [4.5, 7.906, -1.519], [1.58, 3.888, -1.519], [7.111, 8.013, -1.519], [4.309, 0.045, -1.519], [4.382, 11.857, -1.519], [4.339, 10.824, 0.0], [4.352, 1.078, 0.0], [2.982, 4.062, 0.0], [5.709, 7.839, 0.0], [2.729, 9.947, 0.0], [5.962, 1.955, 0.0], [5.926, 9.839, 0.0], [2.766, 2.062, 0.0], [2.847, 5.996, 0.0], [5.844, 5.906, 0.0], [5.802, 4.873, 1.519], [2.89, 7.029, 1.519], [7.328, 10.013, 1.519], [1.364, 1.888, 1.519], [4.192, 3.996, 1.519], [4.5, 7.906, 1.519], [1.58, 3.888, 1.519], [7.111, 8.013, 1.519], [4.309, 0.045, 1.519], [4.382, 11.857, 1.519], [4.339, 10.824, 3.038], [4.352, 1.078, 3.038], [2.982, 4.062, 3.038], [5.709, 7.839, 3.038], [2.729, 9.947, 3.038], [5.962, 1.955, 3.038], [5.926, 9.839, 3.038], [2.766, 2.062, 3.038], [2.847, 5.996, 3.038], [5.844, 5.906, 3.038], [5.802, 4.873, 4.557], [2.89, 7.029, 4.557], [7.328, 10.013, 4.557], [1.364, 1.888, 4.557], [4.192, 3.996, 4.557], [4.5, 7.906, 4.557], [1.58, 3.888, 4.557], [7.111, 8.013, 4.557], [4.309, 0.045, 4.557], [4.382, 11.857, 4.557], [4.36, 10.861, 6.108], [4.353, 1.034, 6.124], [3.007, 4.041, 6.093], [5.713, 7.838, 6.035], [2.744, 9.993, 6.066], [5.969, 1.907, 6.1], [5.942, 9.876, 6.078], [2.774, 2.037, 6.111], [2.822, 5.971, 6.043], [5.838, 5.9, 6.085], [2.821, 7.067, 7.496], [4.411, 7.991, 7.467], [7.365, 10.02, 7.566], [1.361, 1.889, 7.608], [7.073, 8.068, 7.543], [5.838, 4.861, 7.632], [4.222, 3.993, 7.608], [1.61, 3.856, 7.619], [4.421, 11.846, 7.68], [4.308, 0.036, 7.697], [5.497, 7.804, 8.968], [2.961, 6.068, 8.987], [5.991, 6.023, 9.015], [2.79, 9.851, 9.074], [3.048, 4.161, 9.151], [5.988, 1.931, 9.157], [4.353, 10.828, 9.233], [4.382, 1.027, 9.285], [5.87, 9.68, 9.237], [2.864, 2.156, 9.268], [1.419, 1.944, 10.615], [2.682, 6.986, 10.555], [7.39, 9.755, 10.583], [1.543, 4.46, 10.571], [4.378, 4.382, 10.591], [4.642, 7.336, 10.661], [4.452, 11.894, 10.708], [7.306, 11.733, 10.696], [5.859, 5.51, 10.942], [3.013, 2.859, 12.21], [6.209, 6.767, 12.359], [1.515, 3.762, 12.398], [5.79, 2.824, 12.339], [5.992, 8.913, 12.383], [3.051, 0.949, 12.49], [4.406, 3.987, 12.462], [3.241, 8.87, 12.434], [5.867, 10.79, 12.52], [3.039, 10.794, 12.51], [5.879, 0.93, 12.501], [7.499, 8.01, 12.515], [2.89, 4.927, 12.539], [5.93, 4.846, 12.562], [3.068, 6.83, 12.562], [7.347, 11.795, 12.625], [4.683, 7.745, 12.593], [1.569, -0.061, 12.64], [3.016, 1.894, 13.997], [5.941, 5.91, 13.973], [1.557, 4.82, 13.996], [3.062, 9.839, 14.025], [5.88, 1.877, 14.006], [5.922, 9.842, 14.033], [4.45, 2.944, 13.983], [3.016, 5.844, 14.047], [1.543, 2.881, 13.999], [4.488, 4.86, 14.042], [7.409, 6.917, 14.027], [4.513, 8.798, 14.052], [4.447, 0.875, 14.1], [7.41, 8.862, 14.078], [4.487, 10.856, 14.11], [7.391, 10.835, 14.116], [4.477, 6.87, 14.116], [1.553, 0.904, 14.12], [3.027, 0.951, 15.563], [5.92, 4.919, 15.537], [3.019, 2.863, 15.544], [5.957, 8.874, 15.576], [5.918, 2.861, 15.54], [5.956, 6.834, 15.561], [3.053, 8.872, 15.572], [5.931, 0.945, 15.571], [1.566, 3.883, 15.545], [3.021, 4.896, 15.579], [3.054, 6.835, 15.577], [3.012, 10.795, 15.586], [7.411, 7.845, 15.58], [4.473, 3.884, 15.573], [4.507, 7.852, 15.608], [7.365, 11.821, 15.63], [4.463, 11.824, 15.633], [5.917, 10.795, 15.587], [3.035, 5.871, 17.094], [5.94, 5.869, 17.087], [5.936, 9.83, 17.103], [3.031, 1.912, 17.087], [3.031, 9.832, 17.1], [5.933, 1.906, 17.095], [7.394, 8.813, 17.104], [4.486, 8.821, 17.117], [1.58, 0.897, 17.119], [1.582, 4.852, 17.073], [4.481, 0.895, 17.117], [4.486, 4.855, 17.087], [1.576, 2.927, 17.075], [4.48, 2.924, 17.089], [4.491, 6.886, 17.117], [4.481, 10.842, 17.121], [7.393, 6.889, 17.106], [7.384, 10.842, 17.117], [4.493, 7.862, 18.641], [7.398, 7.859, 18.636], [7.375, 11.812, 18.621], [4.482, 3.892, 18.616], [4.468, 11.813, 18.623], [1.58, 3.894, 18.606], [3.02, 10.788, 18.641], [5.924, 10.79, 18.64], [3.031, 2.873, 18.603], [3.04, 6.846, 18.62], [5.936, 2.874, 18.606], [5.944, 6.842, 18.619], [3.033, 4.915, 18.619], [5.935, 4.916, 18.619], [5.945, 8.88, 18.645], [3.037, 0.931, 18.603], [3.039, 8.882, 18.644], [5.942, 0.929, 18.606], [5.93, 9.836, 20.185], [3.029, 9.833, 20.184], [5.942, 1.89, 20.116], [5.942, 5.891, 20.148], [3.037, 1.894, 20.114], [3.034, 5.893, 20.144], [1.584, 0.872, 20.148], [4.49, 0.879, 20.138], [4.488, 4.879, 20.111], [4.483, 8.827, 20.174], [1.584, 4.879, 20.104], [7.386, 8.831, 20.169], [4.488, 6.906, 20.168], [7.393, 6.909, 20.167], [7.385, 10.844, 20.153], [4.489, 2.908, 20.108], [4.475, 10.844, 20.158], [1.584, 2.908, 20.099]]}}, {"contact_face": "(100)", "contact_strains_percent": [0.5, -1.9], "area_angstrom2": 69.1, "formula": "H96Ga64O96V54", "electron_barrier_eV": 0.13, "hole_barrier_eV": 4.06, "interface_energy_J_per_m2": 1.73, "rough_electron_barriers_at_the_semiconductors_upper_and_lower_faces_from_the_field_in_its_middle_eV": [-0.17, 0.43], "k_mesh": [6, 2, 1], "largest_force_eV_per_angstrom": 0.099, "relaxation_settled": true, "thickest_mixed_layer_angstrom": 0.0, "contact_atoms": 150, "contact_atoms_over_3.6_angstrom_from_the_semiconductors": 100, "structure_from_the_learned_potential": {"lattice_angstrom": [[5.808, 0.0, 0.0], [2.884, 11.902, 0.0], [1.148, -2.133, 38.74]], "species": ["H", "H", "H", "H", "H", "H", "H", "H", "H", "H", "H", "H", "H", "H", "H", "H", "V", "V", "V", "V", "V", "V", "V", "V", "H", "H", "H", "H", "H", "H", "H", "H", "H", "H", "H", "H", "H", "H", "H", "V", "V", "V", "V", "V", "V", "O", "O", "O", "Ga", "O", "O", "O", "Ga", "Ga", "Ga", "Ga", "Ga", "O", "O", "O", "O", "O", "O", "Ga", "Ga", "O", "O", "O", "O", "O", "Ga", "O", "Ga", "Ga", "Ga", "Ga", "Ga", "Ga", "Ga", "O", "O", "O", "O", "O", "O", "Ga", "Ga", "Ga", "Ga", "O", "O", "O", "O", "O", "O", "Ga", "Ga", "Ga", "Ga", "O", "O", "O", "O", "O", "O", "Ga", "Ga", "Ga", "Ga", "O", "O", "O", "O", "O", "O", "Ga", "Ga", "Ga", "Ga", "O", "O", "O", "O", "O", "O", "Ga", "Ga", "Ga", "Ga", "O", "O", "O", "O", "O", "O", "Ga", "Ga", "Ga", "Ga", "O", "O", "O", "O", "O", "O", "Ga", "Ga", "Ga", "Ga", "O", "O", "O", "O", "O", "O", "Ga", "Ga", "Ga", "Ga", "O", "O", "O", "O", "O", "O", "Ga", "Ga", "Ga", "O", "O", "O", "Ga", "O", "O", "O", "Ga", "O", "Ga", "O", "O", "Ga", "O", "O", "Ga", "O", "Ga", "O", "O", "Ga", "O", "O", "Ga", "O", "O", "Ga", "Ga", "Ga", "O", "Ga", "Ga", "O", "O", "O", "O", "O", "H", "V", "V", "V", "V", "V", "V", "V", "V", "H", "H", "H", "H", "H", "H", "H", "H", "H", "H", "H", "H", "H", "H", "H", "H", "V", "V", "V", "V", "V", "V", "V", "V", "H", "H", "H", "H", "H", "H", "H", "H", "H", "H", "H", "H", "H", "H", "H", "H", "V", "V", "V", "V", "V", "V", "V", "V", "H", "H", "H", "H", "H", "H", "H", "H", "H", "H", "H", "H", "H", "H", "H", "H", "V", "V", "V", "V", "V", "V", "V", "V", "H", "H", "H", "H", "H", "H", "H", "H", "H", "H", "H", "H", "H", "H", "H", "H", "V", "V", "V", "V", "V", "V", "V", "V"], "cartesian_positions_angstrom": [[3.137, 4.262, -15.457], [6.063, 4.284, -15.466], [6.062, 7.253, -15.44], [3.142, 7.247, -15.437], [4.61, 5.78, -15.441], [6.028, 10.236, -15.41], [3.101, 10.233, -15.414], [4.59, 2.747, -15.423], [3.122, 1.285, -15.413], [4.583, 8.764, -15.41], [6.028, 1.285, -15.409], [1.69, 5.765, -15.422], [4.562, 11.724, -15.408], [1.687, 2.771, -15.397], [7.476, 11.695, -15.39], [7.49, 8.737, -15.375], [4.584, 4.272, -14.425], [4.614, 7.262, -14.4], [4.559, 10.264, -14.375], [1.716, 4.282, -14.382], [7.494, 7.229, -14.368], [1.678, 1.281, -14.341], [7.472, 10.237, -14.327], [4.556, 1.259, -14.329], [4.292, 2.822, -13.51], [4.669, 8.74, -13.435], [4.718, 5.761, -13.448], [6.046, 4.338, -13.388], [1.61, 2.826, -13.364], [7.502, 8.701, -13.324], [3.182, 7.169, -13.332], [4.498, 11.712, -13.319], [1.645, 5.73, -13.308], [6.052, 7.297, -13.299], [7.463, 11.699, -13.285], [5.988, 10.282, -13.263], [3.132, 10.247, -13.256], [6.006, 1.256, -13.258], [3.091, 1.319, -13.193], [3.241, 5.38, -12.585], [5.76, 2.838, -12.511], [3.263, 8.681, -12.365], [6.028, 8.805, -12.252], [3.007, 3.009, -12.246], [5.966, 11.71, -12.194], [4.575, 2.609, -11.239], [4.483, 9.072, -11.154], [2.7, 4.376, -10.948], [5.376, 5.661, -10.958], [4.61, 11.796, -10.769], [6.369, 7.409, -10.749], [4.344, -0.016, -10.753], [2.456, 6.915, -10.726], [1.388, 1.762, -10.578], [7.484, 10.018, -10.544], [4.36, 1.138, -9.29], [4.456, 10.745, -9.254], [2.775, 2.144, -9.176], [6.043, 9.743, -9.103], [6.03, 1.865, -9.11], [5.536, 5.869, -9.076], [2.635, 6.086, -9.062], [2.811, 9.943, -9.057], [2.869, 4.149, -9.033], [5.795, 7.787, -8.922], [4.317, 0.109, -7.699], [4.451, 11.795, -7.686], [4.12, 3.964, -7.623], [1.518, 3.87, -7.662], [4.494, 7.974, -7.575], [5.739, 4.817, -7.603], [7.134, 8.017, -7.551], [2.916, 7.066, -7.545], [1.382, 1.811, -7.574], [7.353, 10.093, -7.557], [4.361, 10.841, -6.096], [4.353, 1.056, -6.104], [2.967, 4.048, -6.03], [5.728, 7.842, -6.014], [2.745, 9.966, -6.082], [5.965, 1.946, -6.1], [5.949, 9.852, -6.091], [2.759, 2.055, -6.113], [2.853, 5.982, -6.078], [5.834, 5.891, -6.107], [5.802, 4.873, -4.557], [2.89, 7.029, -4.557], [7.328, 10.013, -4.557], [1.364, 1.888, -4.557], [4.192, 3.996, -4.557], [4.5, 7.906, -4.557], [1.58, 3.888, -4.557], [7.111, 8.013, -4.557], [4.309, 0.045, -4.557], [4.382, 11.857, -4.557], [4.339, 10.824, -3.038], [4.352, 1.078, -3.038], [2.982, 4.062, -3.038], [5.709, 7.839, -3.038], [2.729, 9.947, -3.038], [5.962, 1.955, -3.038], [5.926, 9.839, -3.038], [2.766, 2.062, -3.038], [2.847, 5.996, -3.038], [5.844, 5.906, -3.038], [5.802, 4.873, -1.519], [2.89, 7.029, -1.519], [7.328, 10.013, -1.519], [1.364, 1.888, -1.519], [4.192, 3.996, -1.519], [4.5, 7.906, -1.519], [1.58, 3.888, -1.519], [7.111, 8.013, -1.519], [4.309, 0.045, -1.519], [4.382, 11.857, -1.519], [4.339, 10.824, 0.0], [4.352, 1.078, 0.0], [2.982, 4.062, 0.0], [5.709, 7.839, 0.0], [2.729, 9.947, 0.0], [5.962, 1.955, 0.0], [5.926, 9.839, 0.0], [2.766, 2.062, 0.0], [2.847, 5.996, 0.0], [5.844, 5.906, 0.0], [5.802, 4.873, 1.519], [2.89, 7.029, 1.519], [7.328, 10.013, 1.519], [1.364, 1.888, 1.519], [4.192, 3.996, 1.519], [4.5, 7.906, 1.519], [1.58, 3.888, 1.519], [7.111, 8.013, 1.519], [4.309, 0.045, 1.519], [4.382, 11.857, 1.519], [4.339, 10.824, 3.038], [4.352, 1.078, 3.038], [2.982, 4.062, 3.038], [5.709, 7.839, 3.038], [2.729, 9.947, 3.038], [5.962, 1.955, 3.038], [5.926, 9.839, 3.038], [2.766, 2.062, 3.038], [2.847, 5.996, 3.038], [5.844, 5.906, 3.038], [5.802, 4.873, 4.557], [2.89, 7.029, 4.557], [7.328, 10.013, 4.557], [1.364, 1.888, 4.557], [4.192, 3.996, 4.557], [4.5, 7.906, 4.557], [1.58, 3.888, 4.557], [7.111, 8.013, 4.557], [4.309, 0.045, 4.557], [4.382, 11.857, 4.557], [4.345, 10.843, 6.076], [4.338, 1.068, 6.085], [2.99, 4.058, 6.036], [5.716, 7.821, 6.026], [2.739, 9.958, 6.086], [5.945, 1.958, 6.102], [5.928, 9.857, 6.1], [2.756, 2.06, 6.13], [2.832, 5.982, 6.082], [5.856, 5.881, 6.119], [7.318, 10.038, 7.536], [1.332, 1.881, 7.583], [2.881, 7.045, 7.568], [4.496, 7.902, 7.544], [7.105, 8.023, 7.588], [4.185, 3.974, 7.601], [5.792, 4.866, 7.652], [1.56, 3.85, 7.656], [4.402, 11.873, 7.638], [4.313, 0.07, 7.663], [5.7, 7.787, 9.0], [2.808, 9.912, 9.041], [2.966, 4.118, 9.05], [2.816, 6.036, 9.11], [5.951, 9.841, 9.11], [4.385, 10.828, 9.154], [5.924, 1.947, 9.218], [5.83, 5.862, 9.234], [4.337, 1.028, 9.24], [2.793, 2.056, 9.278], [7.419, 9.848, 10.454], [4.502, 7.935, 10.504], [7.112, 7.997, 10.516], [1.38, 1.985, 10.607], [1.563, 3.959, 10.605], [4.088, 4.15, 10.624], [2.913, 7.059, 10.635], [4.338, 11.88, 10.737], [7.201, 11.738, 10.74], [5.75, 4.852, 10.823], [5.719, 7.844, 11.981], [2.873, 4.303, 12.061], [2.654, 9.776, 12.189], [5.704, 11.65, 12.195], [2.842, 11.674, 12.26], [2.754, 6.223, 12.27], [5.79, 9.731, 12.325], [1.337, 2.147, 12.512], [4.342, 2.199, 12.747], [5.757, 4.806, 12.794], [4.06, 8.013, 12.972], [6.915, 6.358, 13.708], [4.467, 6.459, 13.72], [4.134, 9.617, 13.736], [7.242, 9.653, 13.797], [1.311, 3.547, 13.887], [4.361, 3.579, 13.943], [4.274, 0.857, 13.945], [1.386, 0.801, 13.962], [7.179, 8.031, 14.67], [2.789, 6.547, 14.791], [4.27, 8.069, 14.798], [5.676, 9.596, 14.823], [4.263, 11.106, 14.835], [7.159, 11.09, 14.846], [2.82, 3.593, 14.928], [1.37, 5.052, 14.927], [4.281, 5.122, 14.93], [2.815, 9.572, 14.911], [5.714, 6.564, 14.962], [2.835, 0.714, 15.008], [5.729, 0.72, 14.998], [1.386, 2.212, 15.044], [5.753, 3.621, 15.045], [4.276, 2.224, 15.096], [5.732, 8.098, 15.853], [2.803, 8.049, 15.852], [5.708, 11.05, 15.93], [2.82, 5.111, 15.957], [2.812, 11.064, 15.936], [5.729, 5.12, 16.035], [2.827, 2.169, 16.072], [5.738, 2.154, 16.084], [2.822, 6.605, 16.961], [5.721, 9.557, 16.951], [2.816, 9.546, 16.949], [4.27, 8.086, 16.95], [7.174, 8.084, 16.955], [5.729, 6.643, 16.984], [2.833, 0.623, 17.026], [2.829, 3.665, 17.051], [5.737, 0.623, 17.032], [7.163, 11.06, 17.006], [4.264, 11.06, 17.009], [4.259, 5.121, 17.052], [1.39, 5.116, 17.052], [5.735, 3.651, 17.077], [1.38, 2.142, 17.117], [4.28, 2.142, 17.118], [4.275, 3.645, 18.112], [1.382, 3.644, 18.112], [7.18, 6.623, 18.043], [7.174, 9.561, 18.021], [4.281, 0.633, 18.086], [4.271, 6.626, 18.042], [4.263, 9.561, 18.019], [1.382, 0.634, 18.088], [4.286, 2.131, 19.129], [1.383, 2.13, 19.13], [1.38, 5.145, 19.116], [7.177, 8.096, 19.089], [7.171, 11.034, 19.099], [4.281, 5.147, 19.115], [4.274, 8.097, 19.089], [4.266, 11.034, 19.098], [2.83, 3.634, 19.17], [5.733, 3.634, 19.167], [5.727, 6.617, 19.118], [5.72, 9.572, 19.101], [2.833, 0.642, 19.15], [2.823, 6.611, 19.118], [2.816, 9.57, 19.104], [5.736, 0.642, 19.148], [5.734, 5.14, 20.179], [2.831, 5.138, 20.181], [2.821, 8.097, 20.161], [2.814, 11.051, 20.168], [5.738, 2.133, 20.189], [5.723, 8.098, 20.164], [5.716, 11.049, 20.169], [2.834, 2.132, 20.19], [5.747, 3.636, 21.206], [2.842, 3.634, 21.207], [2.829, 6.62, 21.218], [2.815, 9.568, 21.211], [5.739, 0.634, 21.215], [5.733, 6.622, 21.219], [5.716, 9.572, 21.213], [2.837, 0.634, 21.215], [4.284, 5.131, 21.242], [1.379, 5.14, 21.244], [7.177, 8.097, 21.231], [7.169, 11.054, 21.235], [4.288, 2.128, 21.251], [4.271, 8.094, 21.238], [4.266, 11.053, 21.236], [1.384, 2.135, 21.249], [7.19, 6.628, 22.298], [4.274, 6.613, 22.296], [4.26, 9.582, 22.285], [1.385, 0.634, 22.277], [1.394, 3.64, 22.263], [7.169, 9.575, 22.279], [4.285, 0.633, 22.291], [4.291, 3.637, 22.268]]}, "structure_relaxed_in_r2scan": {"lattice_angstrom": [[5.808, 0.0, 0.0], [2.884, 11.902, 0.0], [1.024, -2.078, 38.752]], "species": ["H", "H", "H", "H", "H", "H", "H", "H", "H", "H", "H", "H", "H", "H", "H", "H", "V", "V", "V", "V", "V", "V", "V", "V", "H", "H", "H", "H", "H", "H", "H", "H", "H", "H", "H", "H", "H", "H", "H", "V", "V", "V", "V", "V", "V", "O", "O", "O", "Ga", "O", "O", "O", "Ga", "Ga", "Ga", "Ga", "Ga", "O", "O", "O", "O", "O", "O", "Ga", "Ga", "O", "O", "O", "O", "O", "Ga", "O", "Ga", "Ga", "Ga", "Ga", "Ga", "Ga", "Ga", "O", "O", "O", "O", "O", "O", "Ga", "Ga", "Ga", "Ga", "O", "O", "O", "O", "O", "O", "Ga", "Ga", "Ga", "Ga", "O", "O", "O", "O", "O", "O", "Ga", "Ga", "Ga", "Ga", "O", "O", "O", "O", "O", "O", "Ga", "Ga", "Ga", "Ga", "O", "O", "O", "O", "O", "O", "Ga", "Ga", "Ga", "Ga", "O", "O", "O", "O", "O", "O", "Ga", "Ga", "Ga", "Ga", "O", "O", "O", "O", "O", "O", "Ga", "Ga", "Ga", "Ga", "O", "O", "O", "O", "O", "O", "Ga", "Ga", "Ga", "Ga", "O", "O", "O", "O", "O", "O", "Ga", "Ga", "Ga", "O", "O", "O", "Ga", "O", "O", "O", "Ga", "O", "Ga", "O", "O", "Ga", "O", "O", "Ga", "O", "Ga", "O", "O", "Ga", "O", "O", "Ga", "O", "O", "Ga", "Ga", "Ga", "O", "Ga", "Ga", "O", "O", "O", "O", "O", "H", "V", "V", "V", "V", "V", "V", "V", "V", "H", "H", "H", "H", "H", "H", "H", "H", "H", "H", "H", "H", "H", "H", "H", "H", "V", "V", "V", "V", "V", "V", "V", "V", "H", "H", "H", "H", "H", "H", "H", "H", "H", "H", "H", "H", "H", "H", "H", "H", "V", "V", "V", "V", "V", "V", "V", "V", "H", "H", "H", "H", "H", "H", "H", "H", "H", "H", "H", "H", "H", "H", "H", "H", "V", "V", "V", "V", "V", "V", "V", "V", "H", "H", "H", "H", "H", "H", "H", "H", "H", "H", "H", "H", "H", "H", "H", "H", "V", "V", "V", "V", "V", "V", "V", "V"], "cartesian_positions_angstrom": [[3.165, 4.23, -15.464], [6.112, 4.258, -15.456], [6.115, 7.226, -15.443], [3.186, 7.216, -15.45], [4.653, 5.753, -15.451], [6.094, 10.194, -15.414], [3.155, 10.189, -15.418], [4.625, 2.713, -15.413], [3.157, 1.248, -15.393], [4.634, 8.73, -15.427], [6.073, 1.249, -15.385], [1.738, 5.725, -15.409], [4.615, 11.704, -15.383], [1.74, 2.732, -15.376], [7.526, 11.657, -15.369], [7.537, 8.698, -15.381], [4.613, 4.244, -14.426], [4.652, 7.245, -14.406], [4.627, 10.206, -14.388], [1.766, 4.236, -14.359], [7.552, 7.204, -14.359], [1.726, 1.256, -14.3], [7.527, 10.176, -14.316], [4.599, 1.242, -14.313], [4.265, 2.807, -13.469], [4.727, 8.707, -13.418], [4.779, 5.748, -13.431], [6.073, 4.31, -13.392], [1.565, 2.81, -13.268], [7.572, 8.65, -13.248], [3.234, 7.105, -13.312], [4.562, 11.669, -13.268], [1.675, 5.688, -13.247], [6.099, 7.271, -13.308], [7.522, 11.662, -13.258], [6.044, 10.247, -13.286], [3.185, 10.215, -13.243], [6.038, 1.218, -13.185], [3.118, 1.301, -13.117], [3.307, 5.384, -12.562], [5.688, 2.822, -12.484], [3.349, 8.649, -12.35], [6.076, 8.836, -12.242], [3.028, 2.974, -12.206], [6.035, 11.622, -12.18], [4.522, 2.521, -11.127], [4.488, 9.132, -11.092], [2.758, 4.37, -10.929], [5.404, 5.644, -10.996], [4.656, 11.842, -10.729], [6.362, 7.395, -10.751], [4.402, -0.055, -10.706], [2.452, 6.906, -10.751], [1.304, 1.772, -10.562], [7.546, 9.992, -10.532], [4.337, 1.19, -9.338], [4.475, 10.721, -9.278], [2.738, 2.158, -9.12], [6.055, 9.736, -9.044], [5.999, 1.898, -9.041], [5.525, 5.866, -9.081], [2.618, 6.085, -9.059], [2.837, 9.915, -9.008], [2.87, 4.156, -9.034], [5.797, 7.784, -8.934], [4.305, 0.117, -7.708], [4.449, 11.785, -7.681], [4.123, 3.978, -7.605], [1.532, 3.892, -7.602], [4.499, 7.952, -7.554], [5.745, 4.828, -7.613], [7.126, 8.001, -7.513], [2.912, 7.058, -7.558], [1.393, 1.804, -7.58], [7.355, 10.106, -7.569], [4.359, 10.842, -6.113], [4.358, 1.052, -6.129], [2.96, 4.051, -6.058], [5.73, 7.842, -6.04], [2.736, 9.979, -6.062], [5.975, 1.929, -6.077], [5.946, 9.856, -6.051], [2.763, 2.051, -6.076], [2.859, 5.987, -6.062], [5.824, 5.888, -6.088], [5.802, 4.873, -4.557], [2.89, 7.029, -4.557], [7.328, 10.013, -4.557], [1.364, 1.888, -4.557], [4.192, 3.996, -4.557], [4.5, 7.906, -4.557], [1.58, 3.888, -4.557], [7.111, 8.013, -4.557], [4.309, 0.045, -4.557], [4.382, 11.857, -4.557], [4.339, 10.824, -3.038], [4.352, 1.078, -3.038], [2.982, 4.062, -3.038], [5.709, 7.839, -3.038], [2.729, 9.947, -3.038], [5.962, 1.955, -3.038], [5.926, 9.839, -3.038], [2.766, 2.062, -3.038], [2.847, 5.996, -3.038], [5.844, 5.906, -3.038], [5.802, 4.873, -1.519], [2.89, 7.029, -1.519], [7.328, 10.013, -1.519], [1.364, 1.888, -1.519], [4.192, 3.996, -1.519], [4.5, 7.906, -1.519], [1.58, 3.888, -1.519], [7.111, 8.013, -1.519], [4.309, 0.045, -1.519], [4.382, 11.857, -1.519], [4.339, 10.824, 0.0], [4.352, 1.078, 0.0], [2.982, 4.062, 0.0], [5.709, 7.839, 0.0], [2.729, 9.947, 0.0], [5.962, 1.955, 0.0], [5.926, 9.839, 0.0], [2.766, 2.062, 0.0], [2.847, 5.996, 0.0], [5.844, 5.906, 0.0], [5.802, 4.873, 1.519], [2.89, 7.029, 1.519], [7.328, 10.013, 1.519], [1.364, 1.888, 1.519], [4.192, 3.996, 1.519], [4.5, 7.906, 1.519], [1.58, 3.888, 1.519], [7.111, 8.013, 1.519], [4.309, 0.045, 1.519], [4.382, 11.857, 1.519], [4.339, 10.824, 3.038], [4.352, 1.078, 3.038], [2.982, 4.062, 3.038], [5.709, 7.839, 3.038], [2.729, 9.947, 3.038], [5.962, 1.955, 3.038], [5.926, 9.839, 3.038], [2.766, 2.062, 3.038], [2.847, 5.996, 3.038], [5.844, 5.906, 3.038], [5.802, 4.873, 4.557], [2.89, 7.029, 4.557], [7.328, 10.013, 4.557], [1.364, 1.888, 4.557], [4.192, 3.996, 4.557], [4.5, 7.906, 4.557], [1.58, 3.888, 4.557], [7.111, 8.013, 4.557], [4.309, 0.045, 4.557], [4.382, 11.857, 4.557], [4.348, 10.838, 6.09], [4.352, 1.064, 6.1], [2.988, 4.055, 6.062], [5.724, 7.826, 6.052], [2.74, 9.956, 6.066], [5.963, 1.944, 6.085], [5.933, 9.853, 6.066], [2.769, 2.052, 6.089], [2.847, 5.986, 6.067], [5.857, 5.885, 6.1], [7.336, 10.025, 7.561], [1.358, 1.873, 7.593], [2.896, 7.041, 7.572], [4.52, 7.885, 7.554], [7.118, 8.016, 7.554], [4.211, 3.985, 7.572], [5.819, 4.871, 7.648], [1.589, 3.856, 7.6], [4.4, 11.862, 7.628], [4.336, 0.054, 7.643], [5.718, 7.786, 9.047], [2.813, 9.915, 9.047], [3.011, 4.105, 9.05], [2.842, 6.028, 9.089], [5.952, 9.838, 9.082], [4.391, 10.839, 9.176], [5.946, 1.945, 9.172], [5.874, 5.86, 9.208], [4.364, 1.002, 9.24], [2.81, 2.034, 9.187], [7.411, 9.856, 10.492], [4.508, 7.875, 10.528], [7.114, 8.002, 10.479], [1.404, 1.96, 10.58], [1.646, 3.924, 10.513], [4.165, 4.145, 10.568], [2.889, 7.058, 10.628], [4.383, 11.908, 10.701], [7.233, 11.751, 10.715], [5.836, 4.823, 10.799], [5.651, 7.792, 12.073], [2.948, 4.259, 12.026], [2.591, 9.778, 12.218], [5.643, 11.648, 12.276], [2.764, 11.686, 12.328], [2.703, 6.217, 12.254], [5.719, 9.722, 12.301], [1.335, 2.167, 12.448], [4.304, 2.248, 12.653], [5.981, 4.724, 12.681], [4.009, 8.046, 12.964], [6.916, 6.314, 13.715], [4.025, 6.541, 13.893], [4.106, 9.637, 13.766], [7.118, 9.65, 13.824], [1.274, 3.569, 13.874], [4.354, 3.584, 13.945], [4.21, 0.972, 13.954], [1.317, 0.905, 13.982], [7.042, 8.0, 14.635], [2.554, 6.556, 14.833], [4.152, 8.091, 14.804], [5.604, 9.611, 14.826], [4.184, 11.164, 14.801], [7.084, 11.168, 14.803], [2.784, 3.618, 14.92], [1.279, 5.043, 14.936], [4.194, 5.101, 14.887], [2.726, 9.606, 14.865], [5.561, 6.554, 14.834], [2.768, 0.74, 14.987], [5.663, 0.749, 14.992], [1.332, 2.268, 15.057], [5.722, 3.659, 15.04], [4.226, 2.28, 15.107], [5.621, 8.088, 15.847], [2.688, 8.087, 15.829], [5.633, 11.076, 15.925], [2.747, 5.132, 15.951], [2.734, 11.076, 15.92], [5.642, 5.16, 15.999], [2.772, 2.188, 16.06], [5.687, 2.19, 16.075], [2.727, 6.64, 16.95], [5.633, 9.566, 16.924], [2.736, 9.565, 16.921], [4.163, 8.115, 16.923], [7.071, 8.1, 16.927], [5.635, 6.664, 16.968], [2.765, 0.644, 17.016], [2.763, 3.685, 17.037], [5.664, 0.64, 17.019], [7.09, 11.084, 16.983], [4.186, 11.079, 16.982], [4.188, 5.146, 17.034], [1.306, 5.142, 17.028], [5.67, 3.69, 17.057], [1.326, 2.159, 17.104], [4.223, 2.156, 17.104], [4.209, 3.664, 18.092], [1.311, 3.661, 18.096], [7.094, 6.642, 18.03], [7.088, 9.586, 18.005], [4.213, 0.645, 18.079], [4.185, 6.651, 18.025], [4.185, 9.589, 17.999], [1.311, 0.645, 18.077], [4.215, 2.148, 19.125], [1.31, 2.15, 19.126], [1.3, 5.168, 19.107], [7.095, 8.122, 19.077], [7.094, 11.048, 19.097], [4.203, 5.171, 19.103], [4.194, 8.126, 19.077], [4.189, 11.05, 19.096], [2.762, 3.651, 19.164], [5.664, 3.65, 19.163], [5.643, 6.642, 19.112], [5.64, 9.597, 19.093], [2.761, 0.657, 19.149], [2.739, 6.637, 19.112], [2.736, 9.595, 19.093], [5.667, 0.655, 19.149], [5.656, 5.16, 20.178], [2.752, 5.155, 20.182], [2.744, 8.121, 20.162], [2.738, 11.065, 20.179], [5.667, 2.147, 20.2], [5.646, 8.127, 20.167], [5.641, 11.067, 20.177], [2.76, 2.148, 20.198], [5.67, 3.66, 21.207], [2.766, 3.656, 21.207], [2.749, 6.642, 21.22], [2.743, 9.589, 21.229], [5.664, 0.65, 21.232], [5.657, 6.645, 21.223], [5.643, 9.593, 21.23], [2.756, 0.653, 21.228], [4.206, 5.148, 21.241], [1.303, 5.161, 21.245], [7.102, 8.122, 21.241], [7.093, 11.072, 21.253], [4.212, 2.144, 21.257], [4.197, 8.118, 21.247], [4.192, 11.077, 21.255], [1.313, 2.149, 21.26], [7.117, 6.645, 22.3], [4.196, 6.622, 22.292], [4.191, 9.601, 22.306], [1.314, 0.654, 22.297], [1.321, 3.664, 22.262], [7.098, 9.594, 22.299], [4.201, 0.65, 22.303], [4.213, 3.656, 22.266]]}}], "notes_on_the_results": {"notes": ["in cell 1 one or more of the contact's atoms have at least four O neighbours, as in their oxide, which the mixed layer's thickness can miss; the barrier is that of this reacted interface", "at electron barriers under 0.31 eV the Fermi level is inside r²SCAN's own conduction band, whose electrons may hold the barrier up", "the search could add or remove atoms at the chemical potentials given, as if from a reservoir, and the interface energy includes what that gained; had the two crystals been their only source, with pure elements left over, the same cells would give 1.76 J/m², or less if those elements reacted in turn", "the valence edge is the highest level on the k-mesh, without spin–orbit coupling, so the gap and the hole barrier may be a little over this method's converged values"]}, "run_times": ["structure search with the learned potential PET-MAD, 2 runs (307 to 310 atoms): 1,492 to 1,865 s each on 16 vCPUs (AMD EPYC).", "r²SCAN relaxation, 2 runs (307 to 310 atoms): 687 to 1,464 s each on 16 vCPUs (Intel Xeon).", "r²SCAN single point (307 atoms): 554 s on 60 vCPUs (Intel Xeon).", "r²SCAN single point (310 atoms): 190 s on 60 vCPUs (Intel Xeon)."]}